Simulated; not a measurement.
{"formula": "Pd5B2", "space_group": "C2/c", "property": "core-level shift in X-ray photoemission", "of": {"line": "B 1s", "reference": "ZrB₂, in space group 191"}, "method": {"name": "r²SCAN without spin–orbit coupling, with a core electron lifted to the Fermi level on one atom in a supercell of 84 atoms, and the valence electrons relaxed (ΔSCF). Our own script subtracts the reference crystal's result", "program": "VASP 6.6.1", "known_error": "In our tests on 43 lines of metals it missed the measured shifts by 0.3 eV on average, and Pd's and Pt's in intermetallics were about 0.6 too high."}, "notes": ["A positive shift is a higher binding energy than the reference's. The initial-state part is from the level's depth in the ground state, and the screening part is positive where the hole is screened less well than in the reference. Satellites, vibrations and surfaces are left out.", "The level's depth is from the crystal's own cell, and the screening part from two runs of the supercell with the same settings, with the hole and without. There the hole's atom is a species of its own, and the others may have softer PAW files.", "The reference was calculated at its measured structure."], "structure": {"cell": {"a": 12.866, "b": 4.96, "c": 5.492, "beta": 97.11}, "sites": [["Pd", "4e", 0, 0.0689, 0.25], ["Pd", "8f", 0.0962, 0.4089, 0.9193], ["Pd", "8f", 0.2121, 0.0708, 0.3149], ["B", "8f", 0.1144, 0.2014, 0.5782]], "relaxed_in": "r²SCAN", "starting_structure": "a measured one from the Crystallography Open Database"}, "values": {"binding_energy_from_the_fermi_level_eV": 188.52, "binding_energy_shift_eV": 0.62, "initial_state_part_eV": 1.08, "screening_part_eV": -0.45, "counted_from": "the Fermi level", "reference_counted_from": "the Fermi level"}, "ground_state": {"method": "r²SCAN", "program": "our DFT code", "energy_above_hull_meV_per_atom": 8, "magnetic_order": "none"}, "run_times": {"this_property": ["VASP, r²SCAN ground state with its core levels, 2 runs: 29 s (3 atoms, 8,379 k-points) and 5.9 min (14 atoms, 540 k-points) on 16 vCPUs (AMD EPYC).", "VASP, r²SCAN ΔSCF core-level binding energy from a ground state and a core-hole run, 2 runs: 12 min (81 atoms, 48 k-points) and 28 min (84 atoms, 3×3×3 k-mesh) on 16 vCPUs (AMD EPYC).", "Together these used 13 vCPU-hours.", "Its runs, timed or not, include those on its reference."]}}